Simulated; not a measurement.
{"formula": "Pd4Pt5Ga4", "space_group": "I4/m", "property": "Bader charges", "method": {"name": "r²SCAN, with Bader's analysis of the density", "program": "our DFT code", "known_error": "In our tests on over 100 crystals, our DFT code's and VASP's mean charges of an element differed by 0.01 e in the median, and by about 0.3 e at most, in perchlorates, where our DFT code's match a calculation with all the electrons."}, "notes": ["A Bader charge is not an oxidation state: in a salt it's usually smaller, and in an alloy it also counts how the atoms share the space.", "Our own script averages the atoms' charges, and gives any maximum of the density on a bond between two like atoms of a non-metal or metalloid to those atoms.", "Electrons between the atoms, as in an electride, count as an atom's unless the density has a maximum there.", "The values leave out spin–orbit coupling."], "structure": {"cell": {"a": 9.715, "c": 4.089}, "sites": [["Pd", "8h", 0.1023, 0.3888, 0], ["Pt", "2a", 0, 0, 0], ["Pt", "8h", 0.3184, 0.5957, 0], ["Ga", "8h", 0.1131, 0.759, 0]], "relaxed_in": "r²SCAN", "starting_structure": "a calculated one from the Alexandria database"}, "values": {"mean_charges_e": {"Pd": -0.21, "Pt": -0.51, "Ga": 0.85}, "mean_basin_volumes_Å3": {"Pd": 15.8, "Pt": 17.6, "Ga": 10.4}}, "ground_state": {"method": "r²SCAN", "program": "our DFT code", "energy_above_hull_meV_per_atom": 30, "magnetic_order": "none"}, "run_times": {"this_property": ["Our DFT code, r²SCAN single point with Bader charges (13 atoms, 648 k-points): 19 s on 16 vCPUs (AMD EPYC)."]}}